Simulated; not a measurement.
{"formula": "Zr4PdGa", "space_group": "I422", "property": "optical response and colour of a metal", "method": {"name": "r²SCAN", "program": "dft", "known_error": "In our tests on 21 metals, its reflectance near 633 nm missed the measured one by 4 percentage points in the median, but by 19 to 28 in copper, TiN and AuAl₂, and in an earlier test by 38 in VN."}, "notes": ["The spectrum is that of independent particles, without local fields or spin–orbit coupling. The free electrons' damping isn't calculated, but taken as 0.1 eV. The transitions between bands are smeared by 0.1 eV, and their lifetimes, which would smooth peaks and dips, are left out.", "A reflectance is a flat surface's at normal incidence, and the colour is that of its mirror reflection in daylight. They and ε are means over polarisations. The film is free-standing and has that mean ε, and the sunlight is AM1.5G. The sphere is far smaller than the wavelength, and a value for a range is a mean over photon energy.", "The lowest plasmon is taken as the first energy at which ε₁ rises through zero with an ε₂ under 2, or under 5 if that zero is sharp. The strongest peak of energy loss can lie far higher. Over 8 eV ε₁ often grazes zero, so the plasmon can be many eV wide, and another zero could have counted. Its energy hasn't been tested against measurement."], "values": {"unscreened_plasma_energy_of_free_electrons_eV": 2.77, "least_unscreened_plasma_energy_over_polarisations_eV": 2.15, "polarisation_of_plasmon_and_onset": "along c", "lowest_plasmon_eV": 15.95, "interband_onset_eV": null, "reflectance_percent": {"450 nm": 55, "550 nm": 55, "633 nm": 59, "650 nm": 61}, "permittivity_at_633_nm": {"ε1": -7.2, "ε2": 17}, "interband_ε2": {"0.5 eV": 133, "0.75 eV": 71, "1 eV": 48, "1.25 eV": 40, "1.5 eV": 29, "2 eV": 17, "3 eV": 12, "5 eV": 9.3}, "plasmonic_quality_−ε1/ε2_at_633_nm": 0.42, "colour_CIELAB": {"L*": 80, "a*": 3, "b*": 2, "C*": 3}, "sunlight_absorbed_by_an_opaque_piece_percent": 36, "daylight_through_a_10_nm_film_percent": 27, "width_of_hyperbolic_range_eV": 0.0, "absorption_of_a_small_sphere_in_water_um2_per_um3": {"400 to 700 nm": 17, "700 to 1350 nm": 4.2}, "mean_interband_ε2_from_800_to_2500_nm": 57}, "structure": {"cell": {"a": 6.762, "c": 5.306}, "sites": [["Zr", "8j", 0.1556, 0.6556, 0.25], ["Pd", "2a", 0, 0, 0], ["Ga", "2b", 0, 0, 0.5]], "relaxed_in": "r²SCAN", "starting_structure": "a calculated one from the Alexandria database"}, "ground_state": {"method": "r²SCAN", "program": "dft", "energy_above_hull_meV_per_atom": 23, "magnetic_order": "none"}, "notes_on_the_results": {"notes": ["The free electrons' plasma energy is 2.77 eV (2.2 across c and 3.7 along c). The plasmon is given for light polarised along c, where the crystal conducts best. That polarisation's ε₁ first rises through zero at 4.56 eV, but with an ε₂ of 8.3 that is too damped to count as a plasmon. The lowest zero that is sharp, or has little loss, is the plasmon at 15.95 eV.", "Up to 8 eV, the mean ε₂ of the transitions between bands has a local peak of 6.3 at 7.4 eV. For light polarised along c, the ε₂ of the transitions between bands is already over 1 at 0.3 eV, the lowest energy that is looked at, so no onset is given. A clear window, in which it stays under 1 just above the plasmon, is looked for only where the plasmon lies under 5 eV.", "At 633 nm, by axis, ε is −2.6 + 16i across c and −16 + 20i along c. Depending on the polarisation, it reflects 53% across c and 72% along c, a contrast of 19 points.", "The absorption of a small sphere of it in water has no strong, clear peak between 0.5 and 5 eV, but rises to 55 μm² per μm³ by 5 eV. The sphere's plasmon needs ε₁ near −3.5 and a small ε₂.", "From 6.43 eV to 7.11 eV, ε₁ is negative for one polarisation and positive for another, and that is the widest of several such stretches. But to count as hyperbolic it has to be larger in size than ε₂ in both, and no such range is 0.05 eV wide. Within that stretch it comes nearest at 6.76 eV, where ε is 1.4 + 5.5i across c and −2.5 + 4.0i along c."]}, "run_times": {"this_property": ["r²SCAN single point with independent-particle optics (6 atoms, 8×8×8 k-mesh, 102 bands, k·p interpolation between the k-points): 64 s on 4 vCPUs (AMD EPYC)."]}}